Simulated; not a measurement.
{"formula": "Sc2Zr3Sn4", "space_group": "P2_1/c", "property": "electric field gradients and quadrupole couplings", "method": {"name": "r²SCAN", "program": "dft", "known_error": "In our tests on 74 crystals, 83 quadrupole couplings of various elements lay typically 10% from the measured ones, and within 25% four times in five, though small ones can be far off."}, "notes": ["The gradients are for atoms at rest. Vzz is the tensor's principal value of largest size. A coupling is the size of eQVzz/h, for the isotope's tabulated quadrupole moment Q (Stone, IAEA, INDC(NDS)-0833, 2021). A site's number counts its element's sites in the structure's order.", "Spin–orbit coupling is left out, which can move the gradients at and beside Sn. In our tests it moved some heavy elements' by next to nothing, and Bi's in Bi₂Se₃ by over half."], "structure": {"cell": {"a": 7.766, "b": 7.772, "c": 7.486, "beta": 110.96}, "sites": [["Sc", "4e", 0.317, 0.1708, 0.4478], ["Zr", "2a", 0, 0, 0], ["Zr", "4e", 0.2469, 0.6801, 0.2573], ["Sn", "4e", 0.0284, 0.139, 0.6432], ["Sn", "4e", 0.4192, 0.5272, 0.6609]], "relaxed_in": "r²SCAN", "starting_structure": "a guess, made by putting other elements into a known structure and scaling its cell"}, "values": {"sites": {"Sc": {"Vzz_1e21_V_per_m2": 1.36, "asymmetry": 0.8, "Vzz_axis": "at 68° to its shortest bond (to Sn)", "isotope": "45Sc", "quadrupole_coupling_size_MHz": 7.26, "highest_NQR_line_MHz": 1.45}, "Zr1": {"Vzz_1e21_V_per_m2": 5.25, "asymmetry": 0.39, "isotope": "91Zr", "quadrupole_coupling_size_MHz": 22.3, "highest_NQR_line_MHz": 6.52}, "Zr2": {"Vzz_1e21_V_per_m2": 3.71, "asymmetry": 0.27, "isotope": "91Zr", "quadrupole_coupling_size_MHz": 15.8, "highest_NQR_line_MHz": 4.67}, "Sn1": {"Vzz_1e21_V_per_m2": 14.0, "asymmetry": 0.66}, "Sn2": {"Vzz_1e21_V_per_m2": -14.1, "asymmetry": 0.71}}}, "ground_state": {"method": "r²SCAN", "program": "dft", "energy_above_hull_meV_per_atom": 36, "magnetic_order": "none"}, "notes_on_the_results": {"notes": ["At Zr1, Zr2, Sn1 and Sn2, a coarser mesh of k-points may change the gradient by up to a quarter, or by 0.04 × 10²¹ V/m² where it is small."]}, "run_times": {"this_property": ["r²SCAN single point with electric field gradients, 2 runs (18 atoms): 33 s (240 k-points) and 59 s (448 k-points) on 16 vCPUs (Intel Xeon)."]}}